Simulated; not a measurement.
{"formula": "Mo2FeB2", "space_group": "P4/mbm", "property": "surface energy and work function", "of": {"face": "(1 1 0)", "terminations": ["half a plane of B, with Mo at 0.54 Å beneath it as cut", "half a plane of B, with Mo2B2 at 0.91 Å beneath it as cut"]}, "method": {"name": "r²SCAN on a slab", "program": "dft", "known_error": "In our r²SCAN tests on four faces of Fe and Ni, work functions were 0.25 to 1.0 eV too low, and Fe's mean surface energy matched measurement; other magnets' are untested."}, "notes": ["The slab was started in the crystal's magnetic order, and no other was tried at the face.", "The surface stress is rough: in our test on one face of a metal, it went from 0.8 to 1.9 N/m with the mesh and the thickness.", "The moments are sizes, for each element's outermost atoms, however deep those lie. Each is within a sphere whose radius is about 0.4 of its atom's shortest bond, so a change in that bond at the face changes the value by that alone.", "The cut leaves half of one plane on each side, and a face that ends in a whole plane can have very different values.", "The cut breaks 27.3 Mo–B (2.32 to 2.34 Å), 19.5 Mo–Mo (2.91 to 3.02 Å), 15.6 Mo–Fe (2.65 Å), 11.7 Fe–B (2.34 Å) and 1.9 B–B (1.82 Å) bonds per nm², for the two new faces together.", "The slab's two sides differ, so its energy and stress are their means, and any pair of numbers is in the order of the terminations.", "The slab is bare and stoichiometric. A learned potential (PET-OMat) chose its cut and starting positions, from which r²SCAN relaxed it, with its middle held. A reconstruction may have been missed, and no other thickness was tried.", "The remaining notes are on the crystal's structure and ground state.", "r²SCAN can give a metal moments that are too large, or that the real one lacks, and can choose the wrong order."], "caution": "The crystal's structure or ground state is in some doubt; see the notes after the results.", "values": {"mean_surface_energy_J_per_m2": 3.45, "work_function_eV": [4.57, 4.88], "mean_tensile_surface_stress_averaged_over_directions_N_per_m": 2.9, "outer_atoms_move_out_from_slab_middle_A": [{"B": -0.3}, {"B": -0.19}], "moment_within_spheres_of_topmost_atoms_μB": [{"Fe": {"least": 2.62, "greatest": 2.95}}, {"Fe": 2.31}], "their_moment_within_spheres_in_the_crystal_μB": [{"Fe": 2.55}, {"Fe": 2.55}]}, "structure": {"cell": {"a": 5.797, "c": 3.13}, "sites": [["Mo", "4g", 0.1775, 0.6775, 0], ["Fe", "2b", 0, 0, 0.5], ["B", "4h", 0.3889, 0.8889, 0.5]], "relaxed_in": "r²SCAN", "starting_structure": "a calculated one from the Materials Project", "slab": {"atoms": 60, "thickness_A": 12.3, "surface_cell": {"a": 6.26, "b": 8.2, "gamma": 90.0}}}, "ground_state": {"method": "r²SCAN", "program": "dft", "energy_above_hull_meV_per_atom": 0, "magnetic_order": "antiferromagnetic"}, "notes_on_the_results": {"notes": ["Another cut of this face gives 3.44 J/m², as the mean of its two sides.", "The remaining notes are on the crystal's structure and ground state.", "Learned potentials relaxed some other structures of this formula and put them higher, and DFT didn't calculate them, so one may still be lower."]}, "run_times": {"this_property": ["The learned potential PET-OMat, first guess at the structure, which DFT may not use (20 atoms): 10 s on 4 vCPUs (Intel Xeon).", "The learned potential PET-OMat, screening and relaxations of candidate slabs, 4 runs: from 34 s (at most 96 atoms, 1 face) to 2.1 min (at most 140 atoms, 5 faces) on 16 vCPUs, summing to 5.9 min.", "r²SCAN relaxation in a fixed cell, 5 runs (spin-polarised, cell with vacuum): from 2.2 min (60 atoms, 30 k-points, 5 steps) to 5.2 min (80 atoms, 24 k-points, 6 steps) on 16 vCPUs (AMD EPYC), summing to 17 min.", "r²SCAN single point, 9 runs (spin-polarised): from 51 s (20 atoms, 1,008 k-points) to 4.2 min (60 atoms, 70 k-points, cell with vacuum) on 16 vCPUs (AMD EPYC), summing to 19 min.", "Together these used 11 vCPU-hours.", "These runs were for 5 cuts of its faces together."]}}